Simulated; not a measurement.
{"formula": "RbMgMnCl5", "space_group": "C2/c", "property": "effective masses", "method": {"name": "r²SCAN+U+rVV10 without spin–orbit coupling or phonons, as the bare bands' conductivity masses, averaged over each edge's carriers at 300 K", "program": "The DFT code and BoltzTraP2 26.3.1"}, "notes": ["A carrier's mass is the harmonic mean over directions.", "The distance to the next band is the least at one k-point, among the states within 0.1 eV of the edge.", "The moments are held in their order, which a real crystal may have lost at 300 K. Another order, even of nearly the same energy, can halve or double a heavy mass.", "Values are capped at 50 mₑ. A heavier mass is only rough, and the interpolation's noise can make it far too light.", "These masses can depend strongly on the U, and with the same U two codes differed by a quarter in one of our tests. Real carriers in such a crystal may hop as small polarons, which are left out.", "The remaining notes are on the crystal's structure and ground state.", "In our tests on five chlorides and bromides, the gap in r²SCAN with a U was up to 1.5 eV too narrow.", "r²SCAN+U+rVV10 can choose the wrong magnetic order, or give one to a crystal that really has none."], "caution": "Some of these results are doubtful; see the notes after them.", "values": {"electron_mass_mₑ": 2.8, "electron_masses_by_direction_mₑ": {"along c": 1.9, "along b": 3.4, "normal to the bc plane": 4.4}, "electron_density_of_states_mass_mₑ": 1.7, "effective_density_of_conduction_states_at_300_K_per_cm3": 5.8e+19, "distance_to_the_next_conduction_band_of_its_spin_eV": 0.05, "hole_mass_mₑ": 7.3, "hole_masses_by_direction_mₑ": {"at 8° from the normal to the bc plane": 3.4, "at 8° from c": 9.1, "along b": "over 50"}, "hole_density_of_states_mass_mₑ": 6.3, "effective_density_of_valence_states_at_300_K_per_cm3": 3.9e+20, "distance_to_the_next_valence_band_of_its_spin_eV": 0.0}, "structure": {"cell": {"a": 8.563, "b": 11.676, "c": 9.144, "beta": 110.4}, "sites": [["Rb", "4e", 0, 0.3424, 0.25], ["Mg", "4a", 0, 0, 0], ["Mn", "4e", 0, 0.6866, 0.25], ["Cl", "4e", 0, 0.0659, 0.25], ["Cl", "8f", 0.1092, 0.1969, 0.5975], ["Cl", "8f", 0.1949, 0.429, 0.9442]], "relaxed_in": "r²SCAN+U+rVV10 (U = 1.7 eV on Mn)", "starting_structure": "a calculated one from the Alexandria database"}, "ground_state": {"method": "r²SCAN+U+rVV10", "program": "dft", "energy_above_hull_meV_per_atom": 55, "magnetic_order": "antiferromagnetic"}, "notes_on_the_results": {"notes": ["Holes: 3.40 mₑ at 8° from the normal to the bc plane, 9.14 at 8° from c and 110 along b, with a harmonic mean of 7.27. Their density-of-states mass, with all bands and valleys, is 6.27 mₑ. At the edge's own wavevector, the next band of its spin lies 0.04 eV lower. Among the states within 0.1 eV of the edge, that vertical distance falls to zero.", "The magnetic cell is twice as large as the crystal's primitive cell. That folds the bands, so the next band can be the same one, brought from another wavevector."], "on_the_method": {"known_error": "We have no test on magnets or on bands as narrow as its holes', whose masses depend strongly on the functional and the U, and whose real carriers often hop as small polarons."}}, "run_times": {"this_property": ["r²SCAN+U+rVV10 single point with band energies, 7 runs (32 atoms, 48 k-points, spin-polarised): from 48 s (bands at 32 k-points) to 4.0 min (bands at 160 k-points) on 16 vCPUs, summing to 16 min.", "BoltzTraP2, band interpolation and Boltzmann transport (32 atoms, 36 bands, 165 irreducible k-points): 7 s on 4 vCPUs (Intel Xeon).", "Together these used 4.4 vCPU-hours."]}}